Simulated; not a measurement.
{"formula": "CdZn2Cl6", "space_group": "C2/c", "property": "orbital make-up of the electronic states", "method": {"name": "r²SCAN+rVV10, with Löwdin's projections of the states", "program": "our DFT code", "known_error": "In our tests on 61 crystals, our DFT code and VASP agreed within 0.05 eV on a centre and 1 point on a share nine times in ten, but another choice of orbitals often changes a share by 10 to 60% of itself, and typically moves a centre by 0.1 eV, or by 0.3 for an early metal's d and 0.7 for a metal's p."}, "notes": ["Our DFT code projects the states on free atoms' orbitals, made orthogonal by Löwdin's method, and our own script averages over energy, so counts and shares are approximate.", "A shell's centre is the mean energy of the middle 80% of its filled states, over all its element's atoms, and its marks are the means around their 10% and 90% points. Its count includes its share of the bonds, so a formally empty shell has one too.", "In our tests against measurement (in arXiv:1505.05245 and arXiv:2007.11150), r²SCAN put the d states of Zn and Cd 1.6 to 3.2 eV too high.", "Energies are from the valence-band top, and states are counted down to −17 eV. A shell may have gaps between its marks, so its centre is a mean and needn't be a level. Weight in a distant band can pull a mark far out, and the centre too.", "The shares of the highest filled and the lowest empty state are means over any states that are degenerate with them. Those within 0.3 eV can differ, since a flatter band nearby can outweigh that state.", "The remaining notes are on the crystal's structure and ground state.", "The gap of a halide in r²SCAN+rVV10 is typically 25 to 35% too narrow, by our tests."], "caution": "Some of these results are doubtful; see the notes after them.", "structure": {"cell": {"a": 12.921, "b": 10.903, "c": 7.086, "beta": 109.69}, "sites": [["Cd", "4e", 0, 0.0896, 0.25], ["Zn", "8f", 0.2566, 0.0311, 0.2315], ["Cl", "8f", 0.1078, 0.1012, 0.6521], ["Cl", "8f", 0.1318, 0.497, 0.9481], ["Cl", "8f", 0.1597, 0.2072, 0.2027]], "relaxed_in": "r²SCAN+rVV10", "starting_structure": "a calculated one from the Alexandria database"}, "values": {"filled_shells": {"Cd 4d": {"electrons_per_atom": 10.0, "centre_eV": -6.61, "lower_mark_eV": -6.8, "upper_mark_eV": -6.1}, "Zn 3d": {"electrons_per_atom": 10.0, "centre_eV": -4.91, "lower_mark_eV": -5.2, "upper_mark_eV": -3.5}, "Cl 3p": {"electrons_per_atom": 5.6, "centre_eV": -1.51, "lower_mark_eV": -4.0, "upper_mark_eV": -0.3}}, "shares_within_0.3_eV_of_the_valence_band_top_percent": {"Cl 3p": 94, "Zn 3d": 4, "Cd 4d": 1, "the rest": 1}, "shares_within_0.3_eV_of_the_conduction_band_bottom_percent": {"Cl 3p": 20, "the rest": 80}, "shares_of_the_highest_filled_state_percent": {"Cl 3p": 93, "Zn 3d": 4, "Cd 4d": 2, "the rest": 1}, "shares_of_the_lowest_empty_state_percent": {"Cl 3p": 18, "the rest": 82}}, "ground_state": {"method": "r²SCAN+rVV10", "program": "our DFT code", "energy_above_hull_meV_per_atom": 42, "magnetic_order": "none"}, "notes_on_the_results": {"notes": ["The rest of the states lies in shells that aren't named, such as most elements' outer s, or in no orbital, as between the atoms. At the conduction-band bottom it is so large that the named shells are a poor description. Most metals' empty p shells aren't projected on, so their neighbours' counts and shares take in part of that weight."]}, "run_times": {"this_property": ["Our DFT code, r²SCAN+rVV10 single point with density of states (18 atoms, 36 k-points, 441-point k-mesh for the density of states): 51 s on 16 vCPUs (Intel Xeon)."]}}